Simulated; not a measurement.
{"material": "amorphous Hf₇₃Al₂₇ oxide", "family": "amorphous high-κ oxides", "design": {"base": "Hf", "second": "Al", "second_percent": 27, "third": null, "third_percent": 0, "fourth": null, "fourth_percent": 0, "nitrogen": 0}, "nominal_atomic_percent": {"Al": 9.42, "Hf": 25.48, "O": 65.1}, "method": "One cell of this glass, which learned potentials quenched from the melt and DFT then relaxed. One cell's values scatter about the glass's. Springs kept the hot anions from pairing. So fast a quench leaves more disorder than a real glass has, and the composition may really crystallise or unmix. VASP then calculated the cells in r²SCAN+rVV10 at one k-point, without spin. A cell counts as relaxed if no force is over 0.15 eV/Å. A learned potential proposes how the ions follow a strain or a field, and directions in which it slides are pinned. That can leave one cell's modulus a fifth too high. The moduli are Voigt's averages, an upper bound. Neighbours are counted within 1.32 times the cation's usual distance to its three nearest anions, and their means are over the cations. The mean bond length averages each kind of bond's median. The formation energy is from the elements' crystals and molecules, whose runs had their own cutoff and k-meshes, with no correction. The electrons' responses are plain r²SCAN's. The spectrum is of independent electrons on a finer mesh, with the empty bands raised by HSE06's shift. Tauc's line is fitted where α is 30,000 to 200,000 per cm, and no gap is given where it ends well below the cells' lowest transitions. The index is at 633 nm, from ε∞ in a finite field, with that spectrum's dispersion.", "check_against_measurements": {"summary": "Against measurements on dense films and bulk glasses of oxides and oxynitrides, this method's mean error, and its root-mean-square error in a change, were: density 1% low and 5% (45 cases); Young's modulus 18% low and 21% (29 cases); index 1% high and 3% (34 cases); dielectric constant κ 3% low and 37% (76 cases); Tauc gap 13% low and 23% (31 cases, and 1 with no value). Over amorphous materials of all sorts, they were 1% high and 2% for 50 bond lengths, and 1% high and 13% for 53 coordination numbers. No formation energy or thermal conductivity was compared.", "properties": {"density": {"bar": "met", "least_change_taken_as_resolved": "12%"}, "Young's modulus": {"bar": "missed, with an error in a change of 21% (23% among films), against a bar of 11% and 64% for predicting no change", "least_change_taken_as_resolved": "26%"}, "refractive index": {"bar": "missed, with an error in a change of 4.1% among films, against a bar of 3.5% and 19% for predicting no change", "least_change_taken_as_resolved": "7%"}, "dielectric constant κ": {"bar": "missed, with an error in a change of 37% (45% among films), against a bar of 15% and 90% for predicting no change", "least_change_taken_as_resolved": "57%"}, "Tauc gap": {"bar": "missed, with an error in a change of 23%, against a bar of 9% and 39% for predicting no change", "least_change_taken_as_resolved": "26%"}, "mean bond length": {"bar": "missed, with an error in a change of 2.7% among films, against a bar of 2% and 22% for predicting no change", "least_change_taken_as_resolved": "4%"}, "mean coordination number": {"bar": "missed, with an error in a change of 13% (15% among films), against a bar of 10% and 69% for predicting no change", "least_change_taken_as_resolved": "17%"}}}, "atoms_in_the_cell": {"Al": 10, "Hf": 26, "O": 67}, "density_g_per_cm3": 7.94, "youngs_modulus_gpa": 137.633, "mean_coordination": 5.889, "mean_bond_length_angstrom": 2.041, "formation_energy_ev_per_atom": -3.589, "static_dielectric_constant": 14.935, "refractive_index": 1.983, "tauc_gap_ev": 5.677, "bulk_modulus_gpa": 129.368, "shear_modulus_gpa": 52.028, "electronic_dielectric_constant": 3.83, "hse06_gap_between_levels_at_gamma_ev": 5.717, "failures": [], "structure_from_the_learned_potential": {"cubic_cell_side_angstrom": 10.794, "positions_angstrom": {"Al": [[2.41, 1.711, 8.423], [6.93, 10.669, 2.443], [6.885, 2.975, 2.769], [6.98, 0.867, 0.009], [1.578, 8.235, 2.145], [2.159, 10.731, 3.045], [5.15, 8.914, 6.511], [8.621, 6.624, 9.062], [10.385, 9.49, 8.208], [0.721, 2.769, 2.632]], "Hf": [[9.898, 10.212, 3.997], [1.815, 9.183, 5.513], [9.173, 5.083, 3.488], [4.52, 4.235, 5.107], [7.235, 6.307, 1.003], [10.374, 7.043, 6.49], [5.217, 0.535, 8.091], [5.268, 3.306, 9.892], [6.844, 8.81, 9.636], [7.661, 2.413, 5.612], [0.186, 1.868, 5.57], [2.351, 9.187, 9.477], [4.78, 8.632, 1.666], [1.541, 5.275, 4.172], [9.191, 3.789, 0.242], [10.615, 4.155, 8.043], [7.58, 7.859, 4.049], [6.731, 6.017, 6.634], [10.678, 0.474, 0.469], [3.941, 4.708, 1.884], [8.519, 1.457, 8.551], [1.045, 5.773, 0.704], [4.619, 0.807, 4.367], [3.384, 1.019, 0.563], [4.21, 6.287, 10.101], [2.828, 6.464, 6.897]], "O": [[9.879, 10.41, 2.01], [1.951, 4.036, 2.309], [10.513, 2.362, 1.242], [1.342, 7.798, 0.396], [2.981, 10.758, 8.25], [0.479, 10.696, 5.709], [1.896, 1.595, 10.117], [5.673, 7.615, 10.732], [5.548, 5.026, 0.504], [9.21, 1.156, 4.862], [8.166, 3.466, 3.96], [9.454, 8.004, 8.191], [9.511, 8.415, 5.107], [6.506, 1.596, 4.159], [9.105, 5.582, 7.559], [0.937, 8.661, 7.343], [6.663, 9.932, 0.762], [4.753, 5.966, 6.345], [1.549, 7.11, 5.375], [9.552, 0.096, 7.693], [8.273, 7.691, 10.557], [6.998, 7.071, 8.349], [5.396, 10.082, 3.053], [0.919, 9.259, 3.551], [7.031, 10.779, 9.073], [3.568, 5.466, 3.74], [7.055, 1.507, 1.721], [3.52, 1.112, 2.583], [4.865, 4.951, 8.804], [3.08, 8.995, 2.603], [8.59, 6.784, 2.546], [7.742, 4.303, 1.734], [9.417, 2.874, 6.755], [2.572, 4.693, 5.866], [5.18, 1.061, 10.256], [5.352, 3.822, 3.15], [6.426, 4.052, 6.025], [3.942, 2.399, 5.298], [2.719, 5.066, 10.726], [6.208, 7.442, 2.565], [5.305, 9.192, 8.261], [2.925, 10.572, 4.704], [3.042, 7.37, 8.82], [8.129, 5.288, 10.176], [0.928, 1.251, 3.575], [1.159, 6.605, 2.653], [7.842, 6.044, 4.947], [4.092, 2.954, 0.691], [6.408, 7.97, 5.748], [3.712, 9.675, 0.04], [7.936, 9.795, 3.568], [0.939, 5.81, 7.576], [3.823, 6.762, 1.372], [10.387, 5.718, 4.953], [1.174, 2.526, 7.376], [4.105, 2.324, 8.369], [3.528, 8.34, 6.278], [9.828, 2.81, 9.333], [7.207, 2.643, 10.046], [1.672, 10.75, 1.314], [5.217, 10.637, 6.131], [10.255, 4.829, 1.723], [10.681, 5.033, 9.977], [6.836, 1.702, 7.335], [8.821, 0.698, 10.479], [0.466, 9.932, 9.675], [0.232, 3.545, 4.173]]}}, "structure_relaxed_by_dft": {"cubic_cell_side_angstrom": 10.776, "positions_angstrom": {"Al": [[2.389, 1.693, 8.419], [6.914, 10.667, 2.454], [6.885, 2.972, 2.762], [6.97, 0.866, 0.005], [1.555, 8.244, 2.119], [2.148, 10.703, 3.037], [5.136, 8.898, 6.51], [8.596, 6.625, 9.047], [10.364, 9.481, 8.184], [0.733, 2.766, 2.627]], "Hf": [[9.875, 10.197, 3.993], [1.808, 9.162, 5.499], [9.155, 5.082, 3.494], [4.514, 4.243, 5.101], [7.233, 6.308, 1.006], [10.347, 7.03, 6.475], [5.196, 0.54, 8.078], [5.266, 3.299, 9.885], [6.825, 8.808, 9.631], [7.643, 2.401, 5.596], [0.182, 1.87, 5.562], [2.326, 9.138, 9.489], [4.765, 8.609, 1.673], [1.54, 5.284, 4.158], [9.192, 3.786, 0.254], [10.596, 4.149, 8.029], [7.552, 7.847, 4.045], [6.725, 6.006, 6.635], [10.654, 0.47, 0.454], [3.953, 4.693, 1.876], [8.491, 1.473, 8.527], [1.074, 5.741, 0.712], [4.608, 0.8, 4.358], [3.378, 1.005, 0.561], [4.232, 6.266, 10.069], [2.82, 6.458, 6.887]], "O": [[9.849, 10.403, 2.005], [1.939, 4.061, 2.278], [10.514, 2.362, 1.237], [1.364, 7.787, 0.364], [2.961, 10.732, 8.25], [0.481, 10.684, 5.701], [1.876, 1.585, 10.116], [5.675, 7.592, 10.739], [5.546, 5.004, 0.495], [9.196, 1.161, 4.85], [8.157, 3.457, 3.953], [9.428, 7.996, 8.174], [9.501, 8.393, 5.091], [6.513, 1.56, 4.132], [9.07, 5.572, 7.55], [0.93, 8.636, 7.334], [6.649, 9.923, 0.767], [4.743, 5.965, 6.33], [1.538, 7.098, 5.364], [9.529, 0.106, 7.673], [8.265, 7.697, 10.543], [6.97, 7.067, 8.354], [5.381, 10.059, 3.05], [0.911, 9.248, 3.538], [7.012, 10.775, 9.053], [3.563, 5.459, 3.726], [7.04, 1.514, 1.708], [3.501, 1.104, 2.575], [4.907, 4.94, 8.769], [3.068, 8.966, 2.605], [8.571, 6.783, 2.545], [7.73, 4.3, 1.73], [9.386, 2.877, 6.741], [2.562, 4.687, 5.848], [5.173, 1.063, 10.238], [5.359, 3.817, 3.154], [6.425, 4.051, 6.0], [3.944, 2.401, 5.29], [2.744, 5.04, 10.674], [6.182, 7.406, 2.577], [5.291, 9.177, 8.257], [2.924, 10.544, 4.687], [3.056, 7.354, 8.801], [8.139, 5.293, 10.168], [0.931, 1.244, 3.565], [1.146, 6.617, 2.637], [7.847, 6.037, 4.949], [4.079, 2.934, 0.699], [6.398, 7.951, 5.753], [3.727, 9.646, 0.038], [7.916, 9.777, 3.571], [0.934, 5.799, 7.558], [3.802, 6.73, 1.358], [10.378, 5.696, 4.953], [1.16, 2.519, 7.375], [4.078, 2.318, 8.371], [3.517, 8.326, 6.268], [9.805, 2.812, 9.319], [7.198, 2.64, 10.025], [1.663, 10.683, 1.301], [5.201, 10.617, 6.118], [10.243, 4.833, 1.727], [10.695, 5.008, 9.966], [6.802, 1.713, 7.315], [8.803, 0.705, 10.457], [0.451, 9.92, 9.652], [0.243, 3.537, 4.164]]}}, "run_times": ["melt and quench on the learned potential PET-MAD-S 1.6, 6 runs (98 to 103 atoms): 4,710 to 4,910 s each on 4 vCPUs (AMD EPYC).", "r²SCAN+rVV10 relaxation in VASP, 6 runs (98 to 103 atoms): 224 to 498 s each on 16 vCPUs (AMD EPYC, Intel Xeon).", "r²SCAN response to a field in VASP, 4 runs (98 to 103 atoms): 670 to 1,364 s each on 16 vCPUs (AMD EPYC, Intel Xeon).", "r²SCAN+rVV10 force constants in VASP, 4 runs (98 to 103 atoms): 366 to 830 s each on 16 vCPUs (AMD EPYC).", "r²SCAN+rVV10 elastic constants in VASP, 6 runs (98 to 103 atoms): 756 to 1,774 s each on 16 vCPUs (AMD EPYC, Intel Xeon).", "HSE06 levels in VASP, 4 runs (98 to 103 atoms): 146 to 325 s each on 16 vCPUs (AMD EPYC, Intel Xeon).", "r²SCAN optical spectrum in VASP, 4 runs (98 to 103 atoms): 541 to 836 s each on 16 vCPUs (AMD EPYC, Intel Xeon)."]}